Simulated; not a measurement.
{"formula": "Ba2CaSi4B2O14", "space_group": "I-42m", "property": "Seebeck coefficient against doping and temperature", "of": {"carriers": "electrons"}, "method": {"name": "Boltzmann equation at a constant relaxation time, on HSE06's bands with spin–orbit coupling, as our own script fitted them to its levels and r²SCAN's", "program": "The DFT code and BoltzTraP2 26.3.1", "known_error": "In our only tests with gaps over 1 eV in r²SCAN, on three oxides and TiCoSb, whose gaps reach 2.2 eV, it fell short of all 14 measured coefficients, typically by a third."}, "notes": ["BoltzTraP2 interpolated the bands from 47 k-points that symmetry leaves distinct, and misses further points near the edges by about 1 meV.", "Each mass is that of one parabolic band with as many electrons and the same conductivity or Seebeck coefficient.", "The values without an axis are for grains of all orientations side by side.", "While one sign of carrier conducts, the coefficient depends on how the relaxation time changes with energy, and not on its length. The second set of values has scattering in proportion to the density of states, which in doped crystals missed measurements by more, nearly always falling short, and sometimes had the wrong sign.", "The highest power factor is sought among the dopings of 10¹⁷ to 10²¹ per cm³ that give the coefficient the carriers' own sign, and leave the Fermi level within 0.5 eV of the gap.", "Doping only moves the Fermi level in the static crystal's bands, which is crude at 10²¹ per cm³. Phonon drag and polarons are left out, and whether the crystal can be so doped or so heated isn't calculated.", "The remaining notes are on the crystal's structure and ground state.", "The gap in r²SCAN is typically 20 to 30% too narrow, by our tests."], "caution": "Some of these results are doubtful; see the notes after them.", "values": {"net_doping_per_cm3": [1e+18, 1e+19, 1e+20, 1e+21], "seebeck_coefficient_microvolt_per_K": {"300 K": [-413, -222, -73, null], "600 K": [-503, -307, -131, null], "900 K": [-557, -360, -174, null]}, "seebeck_coefficient_with_scattering_by_density_of_states_microvolt_per_K": {"300 K": [-363, -178, -46, null], "600 K": [-453, -259, -92, null], "900 K": [-505, -308, -128, null]}, "seebeck_coefficient_by_axis_microvolt_per_K": {"a": {"300 K": [-413, -221, -73, null], "600 K": [-503, -307, -131, null], "900 K": [-556, -359, -174, null]}, "c": {"300 K": [-413, -222, -73, null], "600 K": [-504, -308, -132, null], "900 K": [-557, -360, -175, null]}}, "conductivity_over_relaxation_time_1e18_per_ohm_m_s": {"300 K": [0.052, 0.51, 4.9, null], "600 K": [0.05, 0.5, 4.8, null], "900 K": [0.048, 0.48, 4.6, null]}, "conductivity_over_relaxation_time_by_axis_1e18_per_ohm_m_s": {"a": {"300 K": [0.05, 0.5, 4.8, null], "600 K": [0.048, 0.48, 4.6, null], "900 K": [0.047, 0.46, 4.5, null]}, "c": {"300 K": [0.054, 0.54, 5.2, null], "600 K": [0.052, 0.52, 5.1, null], "900 K": [0.051, 0.5, 4.9, null]}}, "fermi_level_above_the_conduction_band_bottom_eV": {"300 K": [-0.06, 0.01, 0.14, null], "600 K": [-0.17, -0.05, 0.12, null], "900 K": [-0.31, -0.13, 0.09, null]}, "conductivity_mass_in_electron_masses": {"300 K": [0.55, 0.55, 0.57, null], "600 K": [0.57, 0.57, 0.59, null], "900 K": [0.59, 0.59, 0.61, null]}, "seebeck_mass_in_electron_masses": {"300 K": [0.54, 0.54, 0.54, null], "600 K": [0.54, 0.54, 0.55, null], "900 K": [0.54, 0.55, 0.55, null]}, "highest_power_factor_over_relaxation_time_1e10_W_per_m_K2_s": {"300 K": 3.0, "600 K": 8.2, "900 K": 14}, "doping_at_that_power_factor_per_cm3": {"300 K": 4e+19, "600 K": 9e+19, "900 K": 2e+20}, "seebeck_coefficient_at_that_power_factor_microvolt_per_K": {"300 K": -130, "600 K": -136, "900 K": -142}, "gap_of_these_bands_eV": 6.68}, "structure": {"cell": {"a": 10.947, "c": 10.296}, "sites": [["Ba", "8i", 0.2048, 0.2048, 0.4991], ["Ca", "4e", 0, 0, 0.2553], ["Si", "16j", 0.0146, 0.2987, 0.7636], ["B", "8f", 0.167, 0, 0], ["O", "8i", 0.0937, 0.0937, 0.0664], ["O", "16j", 0.0029, 0.1969, 0.3455], ["O", "16j", 0.0604, 0.2462, 0.9023], ["O", "16j", 0.1107, 0.3765, 0.2116]], "relaxed_in": "r²SCAN", "starting_structure": "a measured one from the Crystallography Open Database"}, "ground_state": {"method": "r²SCAN", "program": "dft", "energy_above_hull_meV_per_atom": 0, "magnetic_order": "none"}, "notes_on_the_results": {"notes": ["The bands are r²SCAN's, corrected by a fit to HSE06's own levels at 34 k-points. Near the edges the fit misses a point that is left out of it by about 1 meV, on average.", "The bands have a gap of 6.68 eV, against a gap of 5.53 eV in r²SCAN with spin–orbit coupling.", "Within 0.3 eV of their bottom, the conduction bands have minima at Γ (one valley).", "A null Seebeck coefficient at one doping is where the Fermi level would lie over 0.5 eV beyond the gap, which wasn't calculated."]}, "run_times": {"this_property": ["r²SCAN+SOC single point with band energies, 4 runs (46 atoms, 3×3×3 k-mesh): from 39 s (bands at 4 k-points) to 3.4 min (bands at 53 k-points) on 16 vCPUs (AMD EPYC), summing to 6.6 min.", "Gaussian-process model of a hybrid's correction to the bands, 3 runs: 1 s each on 4 vCPUs (AMD EPYC), summing to 3 s.", "HSE06+SOC single point with band energies, 5 runs (46 atoms, 2×2×2 k-mesh, bands at 6 k-points, light settings): 3.8 to 5.0 min each on 32 vCPUs (AMD EPYC), summing to 22 min.", "BoltzTraP2, band interpolation and Boltzmann transport (46 atoms, 52 bands, 47 irreducible k-points): 6 s on 4 vCPUs (AMD EPYC).", "BoltzTraP2, band interpolation and search for valleys (46 atoms, 52 bands, 47 irreducible k-points): 2 s on 4 vCPUs (AMD EPYC).", "Together these used 13 vCPU-hours."]}}